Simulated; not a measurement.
{"formula": "YIrCu", "space_group": "Imma", "property": "optical response and colour of a metal", "method": {"name": "r²SCAN", "program": "dft", "known_error": "In our tests on 21 metals, its reflectance near 633 nm missed the measured one by 4 percentage points in the median, but by 19 to 28 in copper, TiN and AuAl₂, and in an earlier test by 38 in VN."}, "notes": ["The spectrum is that of independent particles, without local fields or spin–orbit coupling. The free electrons' damping isn't calculated, but taken as 0.1 eV. The transitions between bands are smeared by 0.1 eV, and their lifetimes, which would smooth peaks and dips, are left out.", "A reflectance is a flat surface's at normal incidence, and the colour is that of its mirror reflection in daylight. They and ε are means over polarisations. The film is free-standing and has that mean ε, and the sunlight is AM1.5G. The sphere is far smaller than the wavelength, and a value for a range is a mean over photon energy.", "r²SCAN puts the filled d bands of Cu too high, so any transitions from them begin too low, in a true metal by some tenths of an eV.", "The lowest plasmon is taken as the first energy at which ε₁ rises through zero with an ε₂ under 2, or under 5 if that zero is sharp. The strongest peak of energy loss can lie far higher. Over 8 eV ε₁ often grazes zero, so the plasmon can be many eV wide, and another zero could have counted. Its energy hasn't been tested against measurement."], "values": {"unscreened_plasma_energy_of_free_electrons_eV": 3.8, "least_unscreened_plasma_energy_over_polarisations_eV": 3.62, "polarisation_of_plasmon_and_onset": "none, as they are those of the mean ε", "lowest_plasmon_eV": 13.36, "interband_onset_eV": null, "reflectance_percent": {"450 nm": 57, "550 nm": 59, "633 nm": 59, "650 nm": 59}, "permittivity_at_633_nm": {"ε1": -0.95, "ε2": 28}, "interband_ε2": {"0.5 eV": 48, "0.75 eV": 59, "1 eV": 42, "1.25 eV": 26, "1.5 eV": 28, "2 eV": 27, "3 eV": 14, "5 eV": 7.3}, "plasmonic_quality_−ε1/ε2_at_633_nm": 0.03, "colour_CIELAB": {"L*": 81, "a*": -1, "b*": 2, "C*": 3}, "sunlight_absorbed_by_an_opaque_piece_percent": 40, "daylight_through_a_10_nm_film_percent": 19, "width_of_hyperbolic_range_eV": 0.0, "absorption_of_a_small_sphere_in_water_um2_per_um3": {"400 to 700 nm": 14, "700 to 1350 nm": 4.7}, "mean_interband_ε2_from_800_to_2500_nm": 41}, "structure": {"cell": {"a": 4.948, "b": 5.53, "c": 7.448}, "sites": [["Y", "4e", 0, 0.25, 0.6236], ["Ir", "4a", 0, 0, 0], ["Cu", "4c", 0.25, 0.25, 0.25]], "relaxed_in": "r²SCAN", "starting_structure": "a calculated one from the Alexandria database"}, "ground_state": {"method": "r²SCAN", "program": "dft", "energy_above_hull_meV_per_atom": 3, "magnetic_order": "none"}, "notes_on_the_results": {"notes": ["The free electrons' plasma energy is 3.80 eV (4.0 along a, 3.8 along b and 3.6 along c). The mean ε₁ first rises through zero at 0.52 eV, but with an ε₂ of 59 that is too damped to count as a plasmon. The lowest zero that is sharp, or has little loss, is the plasmon at 13.36 eV.", "Up to 8 eV, the mean ε₂ of the transitions between bands has a local peak of 59 at 0.8 eV. It is already over 1 at 0.3 eV, the lowest energy that is looked at, so no onset is given. A clear window, in which it stays under 1 just above the plasmon, is looked for only where the plasmon lies under 5 eV.", "At 633 nm, by axis, ε is 7.7 + 29i along a, −1.4 + 17i along b and −9.2 + 36i along c. Depending on the polarisation, it reflects 56% along a, 52% along b and 67% along c, a contrast of 15 points.", "The absorption of a small sphere of it in water has no strong, clear peak between 0.5 and 5 eV, but rises to 66 μm² per μm³ by 5 eV. The sphere's plasmon needs ε₁ near −3.5 and a small ε₂.", "From 0.70 eV to 3.02 eV, ε₁ is negative for one polarisation and positive for another, and that is the widest of several such stretches. But to count as hyperbolic it has to be larger in size than ε₂ in both, and no such range is 0.05 eV wide. Within that stretch it comes nearest at 1.28 eV, where ε is 1.7 + 22i along a, −9.5 + 23i along b and 13 + 36i along c."]}, "run_times": {"this_property": ["r²SCAN single point with independent-particle optics (6 atoms, 576 k-points, 51 empty bands): 16 min on 4 vCPUs (AMD EPYC)."]}}